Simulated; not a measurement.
{"formula": "C18H13Cl2N3OS", "space_group": "P-1", "property": "spin–orbit splittings at the band edges", "method": {"name": "r²SCAN with spin–orbit coupling", "program": "dft", "known_error": "In our tests on 11 semiconductors with no atom heavier than tellurium, r²SCAN's split-off energies were typically 5% under the measured ones (in Carrier and Wei, arXiv:cond-mat/0403409), while its gaps are usually too narrow, and its spin splittings have had only one test against measurement (Sakano et al., arXiv:1205.3005)."}, "notes": ["The bands, and so the gap, were made self-consistent with spin–orbit coupling, with no atom moved.", "The crystal has an inversion, which with time reversal keeps every level twofold, so no band's spins are split.", "Coordinates of k are in the reciprocal axes of the conventional cell.", "The remaining notes are on the crystal's structure and ground state.", "In a crystal of molecules, the gap in r²SCAN+rVV10 was typically 35 to 45% narrower than by G₀W₀ in our tests."], "values": {"r²SCAN_gap_without_the_coupling_eV": 2.93, "r²SCAN_gap_with_the_coupling_eV": 2.93, "valence_top_at": "near k = (0.12, 0.04, 0.08)", "conduction_bottom_at": "zone-boundary point k = (0.5, 0, −0.5)", "valence_spin_splitting_meV": 0, "valence_spin_splitting_coefficient_α_eV_Å": 0, "conduction_spin_splitting_meV": 0, "conduction_spin_splitting_coefficient_α_eV_Å": 0}, "structure": {"cell": {"a": 8.199, "b": 8.064, "c": 14.302, "alpha": 98.93, "beta": 92.07, "gamma": 120.77}, "sites": [["C", "2i", 0.0027, 0.1493, 0.3936], ["C", "2i", 0.0128, 0.7637, 0.1882], ["C", "2i", 0.0615, 0.8026, 0.7637], ["C", "2i", 0.1041, 0.3731, 0.6458], ["C", "2i", 0.082, 0.6848, 0.336], ["C", "2i", 0.1195, 0.8515, 0.6761], ["C", "2i", 0.1211, 0.2424, 0.2185], ["C", "2i", 0.1252, 0.7299, 0.9093], ["C", "2i", 0.1377, 0.754, 0.252], ["C", "2i", 0.1729, 0.2938, 0.7932], ["C", "2i", 0.1858, 0.1995, 0.3751], ["C", "2i", 0.2285, 0.361, 0.7085], ["C", "2i", 0.2185, 0.6771, 0.4051], ["C", "2i", 0.2451, 0.2436, 0.288], ["C", "2i", 0.2853, 0.7269, 0.9598], ["C", "2i", 0.3061, 0.2858, 0.8598], ["C", "2i", 0.4154, 0.2398, 0.9844], ["C", "2i", 0.4915, 0.3362, 0.8476], ["H", "2i", -0.0011, 0.5802, 0.8908], ["H", "2i", 0.0455, 0.8891, 0.5392], ["H", "2i", 0.0586, 0.8165, 0.1231], ["H", "2i", 0.0881, 0.8242, 0.9558], ["H", "2i", 0.153, 0.4288, 0.5815], ["H", "2i", 0.1663, 0.273, 0.1497], ["H", "2i", 0.145, 0.5946, 0.4593], ["H", "2i", 0.2822, 0.8029, 0.2364], ["H", "2i", 0.3298, 0.8253, 0.4423], ["H", "2i", 0.2905, 0.6079, 0.3691], ["H", "2i", 0.3704, 0.4035, 0.6906], ["H", "2i", 0.3862, 0.2757, 0.2739], ["H", "2i", 0.423, 0.6136, 0.2087], ["O", "2i", 0.1909, 0.8051, 0.8262], ["N", "2i", 0.2597, 0.226, 0.9462], ["N", "2i", 0.273, 0.6733, 0.0413], ["N", "2i", 0.4411, 0.6939, 0.072], ["S", "2i", 0.4972, 0.1967, 0.086], ["Cl", "2i", 0.3424, 0.2064, 0.4629], ["Cl", "2i", 0.3484, 0.9146, 0.6556]], "relaxed_in": "r²SCAN+rVV10", "starting_structure": "a measured one from the Crystallography Open Database"}, "ground_state": {"method": "r²SCAN+rVV10", "program": "dft", "energy_above_hull_meV_per_atom": 333, "magnetic_order": "none"}, "notes_on_the_results": {"notes": ["Without the coupling, neither edge is a threefold level that lies clear of the other bands, so no split-off energy is given.", "The remaining notes are on the crystal's structure and ground state.", "Its volume ends 7% smaller than in the measured structure from which it began. The calculation leaves out thermal and zero-point expansion."]}, "run_times": {"this_property": ["r²SCAN single point, 2 runs (76 atoms): 10 s (18 k-points) and 18 s (60 k-points) on 16 vCPUs (AMD EPYC).", "r²SCAN single point with band energies, 3 runs (76 atoms, 18 k-points): from 12 s (bands at 15 k-points) to 37 s (bands at 95 k-points) on 16 vCPUs (AMD EPYC), summing to 78 s.", "r²SCAN+SOC single point with band energies (76 atoms, 18 k-points, with a search for the band edges over many further k-points): 36 s on 16 vCPUs (AMD EPYC).", "Together these used 38 vCPU-minutes."]}}